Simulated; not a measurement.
{"formula": "V4Rh4Ir5", "space_group": "I4/m", "property": "optical response and colour of a metal", "method": {"name": "r²SCAN", "program": "dft", "known_error": "In our tests on 21 metals, its reflectance near 633 nm missed the measured one by 4 percentage points in the median, but by 19 to 28 in copper, TiN and AuAl₂, and in an earlier test by 38 in VN."}, "notes": ["The spectrum is that of independent particles, without local fields or spin–orbit coupling. The free electrons' damping isn't calculated, but taken as 0.1 eV. The transitions between bands are smeared by 0.1 eV, and their lifetimes, which would smooth peaks and dips, are left out.", "A reflectance is a flat surface's at normal incidence, and the colour is that of its mirror reflection in daylight. They and ε are means over polarisations. The film is free-standing and has that mean ε, and the sunlight is AM1.5G. The sphere is far smaller than the wavelength, and a value for a range is a mean over photon energy.", "The lowest plasmon is taken as the first energy at which ε₁ rises through zero with an ε₂ under 2, or under 5 if that zero is sharp."], "structure": {"cell": {"a": 9.666, "c": 3.82}, "sites": [["V", "8h", 0.1372, 0.2348, 0], ["Rh", "8h", 0.0887, 0.6186, 0], ["Ir", "2a", 0, 0, 0], ["Ir", "8h", 0.3076, 0.4499, 0]], "relaxed_in": "r²SCAN", "starting_structure": "a calculated one from the Alexandria database"}, "values": {"unscreened_plasma_energy_of_free_electrons_eV": 3.48, "least_unscreened_plasma_energy_over_polarisations_eV": 3.24, "polarisation_of_plasmon_and_onset": "along c", "lowest_plasmon_eV": null, "interband_onset_eV": null, "reflectance_percent": {"450 nm": 69, "550 nm": 69, "633 nm": 69, "650 nm": 69}, "permittivity_at_633_nm": {"ε1": -5.3, "ε2": 49}, "interband_ε2": {"0.5 eV": 135, "0.75 eV": 82, "1 eV": 68, "1.25 eV": 61, "1.5 eV": 56, "2 eV": 48, "3 eV": 28, "5 eV": 8.4}, "plasmonic_quality_−ε1/ε2_at_633_nm": 0.11, "colour_CIELAB": {"L*": 86, "a*": -1, "b*": 0, "C*": 1}, "sunlight_absorbed_by_an_opaque_piece_percent": 30, "daylight_through_a_10_nm_film_percent": 8, "width_of_hyperbolic_range_eV": 0.0, "absorption_of_a_small_sphere_in_water_um2_per_um3": {"400 to 700 nm": 6.8, "700 to 1350 nm": 2.4}, "mean_interband_ε2_from_800_to_2500_nm": 75}, "ground_state": {"method": "r²SCAN", "program": "dft", "energy_above_hull_meV_per_atom": 64, "magnetic_order": "none"}, "notes_on_the_results": {"notes": ["The free electrons' plasma energy is 3.48 eV (3.2 across c and 3.9 along c). The plasmon is given for light polarised along c, where the crystal conducts best. That polarisation's ε₁ first rises through zero at 0.79 eV, but with an ε₂ of 82 that is too damped to count as a plasmon. That polarisation has no plasmon up to 24 eV.", "For light polarised along c, the ε₂ of the transitions between bands is already over 1 at 0.3 eV, the lowest energy that is looked at, so no onset is given.", "The absorption of a small sphere of it in water has no strong, clear peak between 0.5 and 5 eV, but rises to 45 μm² per μm³ by 5 eV. The sphere's plasmon needs ε₁ near −3.5 and a small ε₂.", "From 0.80 eV to 0.91 eV, ε₁ is negative for one polarisation and positive for another, and that is the widest of several such stretches. But to count as hyperbolic it has to be larger in size than ε₂ in both, and no such range is 0.05 eV wide. Within that stretch it comes nearest at 0.84 eV, where ε is −4.9 + 77i across c and 0.90 + 80i along c."]}, "run_times": {"this_property": ["r²SCAN single point with independent-particle optics (13 atoms, 375 k-points, 226 bands, k·p interpolation between the k-points): 5.3 min on 4 vCPUs (Intel Xeon)."]}}